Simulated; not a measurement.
{"formula": "AgTi2S4", "space_group": "Fd-3m", "property": "magnetic ground state among collinear orders", "method": {"name": "r²SCAN", "program": "dft", "known_error": "On metals with no moment on V to Ni or in an f shell in our tests, it told rightly whether a magnet has a net moment or is an antiferromagnet in 4 of 7, gave moments to 7 of 18 that have no magnetic order, and made weak magnets' moments several times too large. Its competing phases and elements may have used any of our builds. Put on one zero, their energies agreed within 0.13 meV per atom in nine of ten, but about one magnetic run in fifty ended in another state."}, "notes": ["The moments are spins alone, and a site's is that within a sphere whose radius is about 0.4 of its atom's shortest bond.", "The polarisation is averaged over about 0.1 eV.", "Without a U, r²SCAN can turn an insulating sulfide or selenide with moments into a metal, as r²SCAN did GaV₄S₈ in our tests, though most such metals had no gap in HSE06 either."], "caution": "Some of these results are doubtful; see the notes after them.", "structure": {"origin_choice": 2, "cell": {"a": 10.309}, "sites": [["Ag", "8a", 0.125, 0.125, 0.125], ["Ti", "16d", 0.5, 0.5, 0.5], ["S", "32e", 0.2615, 0.2615, 0.2615]], "relaxed_in": "r²SCAN", "starting_structure": "a calculated one, made by putting other elements into a structure from the Materials Project or the Crystallography Open Database and relaxing it with the learned potential PET-OMat"}, "values": {"magnetic_order": "ferromagnetic", "kind_of_order_is_decided_in_this_method": true, "net_moment_μB_per_formula_unit": 0.92, "magnetisation_T": 0.078, "site_moments_μB": {"Ti": 0.39}, "spin_polarisation_at_fermi_level_percent": 72, "list_of_orders": [{"order": "parallel spins", "energy_meV_per_magnetic_atom": 0}, {"order": "spins opposed in none of the Ti–Ti pairs at 3.64 Å and half at 6.31 Å (0.3 μB on only 3/4 of the Ti)", "energy_meV_per_magnetic_atom": 10.9}, {"order": "spins opposed in 1/3 of the Ti–Ti pairs at 3.64 Å and 2/3 at 6.31 Å (0.2 μB on Ti)", "energy_meV_per_magnetic_atom": 13.4}, {"order": "no moments", "energy_meV_per_magnetic_atom": 16.3}]}, "ground_state": {"method": "r²SCAN", "program": "dft", "energy_above_hull_meV_per_atom": 23}, "notes_on_the_results": {"notes": ["By their coarse meshes of k-points, the list's energies can be several meV off.", "DFT often gives a metal weak moments that the real one lacks, so this one's may not be real.", "This is the lowest state found from six collinear starts. The list's distances and energies, per Ti, are from rougher runs with fewer k-points, on the structure relaxed from parallel spins. With the full k-points, and relaxed only where that promised a gain, the best other state lies 11.9 meV per Ti higher.", "It isn't a half-metal: the minority spin has a gap of 0.53 eV, but the Fermi level lies 0.18 eV above it."]}}